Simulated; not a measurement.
{"title": "Selective deposition: a molecule's loss from a full layer of PhCOOH [benzoic acid] on methylated amorphous SiO₂ (a model of SiOCH), with 2.8 Si–CH₃ and 1.4 OH per nm², by heat", "notation": "A star marks what is bound to the surface. Where an atom or a bond is called the face's, it may be the layer's.", "scope": "Only a few sorts of loss were searched, and “the by-product” is whatever leaves the layer. The molecule's going back as it came isn't among them. A step that takes a proton of the face's was tried only for a molecule with one nearby. No other isomer of what leaves was searched.", "series": [{"series": "Selective deposition: a molecule's loss from a layer of PhCOOH [benzoic acid] on each surface, by heat", "what_changes": "the surface"}, {"series": "Selective deposition: a molecule's loss from a layer of each inhibitor on methylated amorphous SiO₂ (a model of SiOCH), with 2.8 Si–CH₃ and 1.4 OH per nm², by heat", "what_changes": "the inhibitor"}], "method": {"slab": "The slab was cut from a glass that the learned potential PET-MAD-S 1.6 quenched from the melt, and that r²SCAN+rVV10 relaxed to zero stress. Its lower part is held, and the cut bonds there are capped with H or OH. That potential chose which silanols to condense, and CH₃ then took the place of four of the six OH that were left. One OH lies in the open, and the other is sheltered, on a Si that also bears a CH₃. r²SCAN+rVV10 relaxed that, and found none of a learned potential's annealed forms lower. It carries a layer of C₇H₅O₂ from PhCOOH, held by O–Si bonds, in place of some of the face's OH (PhCOOH + OH* → C₇H₅O₂* + H₂O), with 1 in the cell, or 0.7 per nm². Learned potentials proposed that packing, and it's full by our own criterion. For each sort of loss up to three molecules were tried, from the half that the potential finds better held (or the nearest pairs, for a disulfide), and the easiest is given. A weaker one may go sooner, and the last ones later. For this record DFT relaxed all but the 34 held atoms of the slab's 121 (Si₂₉C₁₁H₂₄O₅₇), in a periodic cell of 12.05 by 12.04 Å at 91° (1.45 nm²) that is 30 Å high.", "dft": "Plane-wave PAW DFT, with a cutoff of 540 eV (around which the plane waves fade out), the Γ point alone, Gaussian smearing of 0.01 eV and a dipole correction. Each gas is one molecule in a box, at the same cutoff. Structures were converged on r²SCAN+rVV10's own forces, to 0.03 eV/Å unless a doubt says otherwise, by our optimiser, in which a learned potential only chooses the next point. Each energy is then a single point with a search for lower electronic states, magnetic ones included. The values in HSE06-D3(BJ), optB88-vdW, rev-vdW-DF2 and ωB97M-V are such single points on r²SCAN+rVV10's structures, and not those methods' own minima or saddles.", "search_for_reactions": "The sorts of reaction were chosen by rule, from the molecule's groups and the face's sites. Each was searched with the potential PET-MAD (PET-MAD-S 1.6, learned from r²SCAN without spin), with D3(BJ) added, from many conformers at a few sites of each kind, by climbing from half-made bonds and by driving them. DFT followed the likeliest paths of the likeliest sorts, going by their tops and by how firmly their products are held. A product is its own path's, where one was joined, and a lower one may lie at another site. No barrier was searched for between the layer and a path's own start. A lower path, or another reaction altogether, may exist.", "warnings": "The optimiser's points go through the program's interface for dynamics, which can warn of a trajectory's energy whenever the search jumps to an unrelated structure. A real change of electronic state at a given structure shows against its single point, and is then listed as a doubt.", "states": "All of these are r²SCAN+rVV10's, unless a key names another method. An atom's number is its place in the cell, and a bonded neighbour is any atom within about 1.3 times the sum of the covalent radii, which at a saddle can be a mere contact. A slab's gap and edges are those of the whole thin slab at its k-points, surface states and underside included, so they aren't the material's own. The dipole is the whole cell's, and is positive where its positive end is on top. Positions are those of the molecule and the atoms that hold it, with the vacuum along +z."}, "known_errors": ["This method's transition states missed our check against measurements: r²SCAN+rVV10 put 18 of 19, mostly of small molecules on silicon and metals, lower against the gas than experiments do, and was off by 0.38 eV on average (76% of their mean size, or 3.7 decades in a rate at 250 °C), and rev-vdW-DF2 by 0.30 eV (59%). A second check judged r²SCAN+rVV10's mean errors by pass marks that we fixed beforehand. Its measurements are mostly of small molecules, and its desorptions mostly of weakly bound ones, near 200 K. The 55 free-energy barriers to desorption from metals were 22% off, mostly too high, which passes, but is no better than guessing one value for all (rev-vdW-DF2 was 30% off, mostly too low, and misses). Without Au and Ag r²SCAN+rVV10's error is 32%, which would miss. The 31 on bare oxides and graphite were 18% off, which passes (rev-vdW-DF2 was 29% off, and misses). The 20 prefactors of desorption were 1.5 decades off, mostly too high, which only just passes, but is no better than guessing one value for all. The 16 free-energy barriers to a first reaction on metals were 26% off, mostly too low, which misses (rev-vdW-DF2 was 26% off, mostly too low, and misses). The 14 free-energy barriers to a layer's decomposition on metals were 51% off, mostly too high, which misses, and is no better than guessing one value for all (rev-vdW-DF2 was 50% off, and misses). The worst was four times too high, in a perfect layer that left its fragments no free site, and 3 more layers gave no value. The 10 chances that a precursor reacts at a collision were 4.2 decades off, too high in 8, which misses, and is no better than guessing one value for all (rev-vdW-DF2 was 4.0 decades off, too high in 8, and misses). About half of those references are our estimates from the dose that saturates a face, whereas the calculation is for its best site. The 12 chances that H₂ or CH₄ reacts at a collision with a metal were 1.6 decades off, too high in 12, which passes (rev-vdW-DF2 was 1.0 decades off, too high in 10, and passes). The 43 full layers' densities were 27% off, which misses. On metals the outcome was right for 42 of 43 molecules that react on heating, and 18 of 27 that leave whole, which misses. Another 5 of its slowest cases hadn't ended. No rate was checked for a precursor of Mo, Ru or Hf, on a native oxide, or for any precursor on a layer.", "Outside the rates, energies are electronic ones, extrapolated to no smearing, with no zero-point, thermal or entropy terms and no spin–orbit coupling. They hold for this slab and coverage, and the slab's size wasn't varied for this case.", "The layer is one small, perfect patch, and its neighbours' rearranging adds noise to every energy. A molecule beside a gap, a step or an earlier loss may go much sooner. One that has made further bonds to the face or to its neighbours, which this layer leaves out, may go much later.", "These are calculated steps on ideal slabs, and no forecast of whether or where a film grows, even where the methods agree. A rule that we built on such steps called 22 of 50 published cases of selective deposition rightly (44%), where always saying “no selectivity” gets 25.", "The SiOCH slab may not be in its lowest form. "], "doubts": ["This is one patch of 1.5 nm² of one glass, whose sites differ from each other and from other patches'. It has strained small rings, and hollows about 5 Å deep. Its methyls are all on top, where a real low-k film also has them inside, and often pores."], "reactions": [{"sort": "loss of its tail with a proton of the face's", "equation": "C₇H₅O₂* + H* → C₆H₆ + CO₂*", "outcome": "DFT joined no sound path from the reactants to the product. Nor did it find a saddle near the proposed top.", "doubts": ["Some of these results are doubtful; see the notes after them."], "values": [{"quantity": "energy of the constrained top, from the surface before it", "eV": {"r²SCAN+rVV10": 3.3, "HSE06-D3(BJ)": 3.46, "optB88-vdW": 3.0, "rev-vdW-DF2": 3.0, "ωB97M-V": 3.33}, "agreement": "The slab's 5 methods with dispersion agree on the sign, and span 0.46 eV, or 14% of r²SCAN+rVV10's value."}, {"quantity": "reaction energy with the by-product in the gas, from the surface before it", "eV": {"r²SCAN+rVV10": 2.47, "HSE06-D3(BJ)": 2.57, "optB88-vdW": 2.47, "rev-vdW-DF2": 2.33, "ωB97M-V": 2.46}, "agreement": "The slab's 5 methods with dispersion agree on the sign, and span 0.24 eV, or 10% of r²SCAN+rVV10's value."}], "states": [{"state": "the constrained top", "lengths_Å": {"H107–C111": 1.08, "C109–C111": 2.45, "O106–H107": 2.81, "C109–O106": 4.85}, "bonded_neighbours_Å": {"O106": "Si72 1.61, Si74 1.82", "H107": "C111 1.08", "C109": "O110 1.15, O108 1.20", "C111": "H107 1.08, C116 1.40, C112 1.40"}, "bader_charges_e": {"O106": -1.66, "H107": 0.07, "C109": 2.3, "C111": -0.07}, "gap_eV": {"r²SCAN+rVV10": 3.27, "HSE06-D3(BJ)": 4.42}, "dipole_e_Å": 0.65}, {"state": "the surface after the step", "is": "a minimum", "lengths_Å": {"C109–O106": 1.37}, "bonded_neighbours_Å": {"O106": "C109 1.37, Si72 1.73", "C109": "O110 1.20, O108 1.36, O106 1.37"}, "bader_charges_e": {"O106": -1.39, "C109": 2.28}, "gap_eV": {"r²SCAN+rVV10": 5.92, "HSE06-D3(BJ)": 7.1}, "band_edges_from_the_vacuum_eV": {"r²SCAN+rVV10": {"highest_filled": -7.69, "lowest_empty": -1.78}, "HSE06-D3(BJ)": {"highest_filled": -8.66, "lowest_empty": -1.56}}, "dipole_e_Å": -0.35}], "positions_Å": {"the constrained top": "Si72 8.36 5.41 14.60; Si74 7.44 2.40 14.89; O106 8.58 3.83 14.83; H107 9.73 2.52 17.04; O108 11.36 1.03 15.67; C109 11.59 0.53 16.73; O110 12.12 -0.08 17.55; C111 9.92 1.88 17.89; C112 9.20 0.68 18.02; C113 9.38 -0.11 19.15; C114 10.26 0.30 20.15; C115 10.95 1.50 20.03; C116 10.77 2.30 18.91; H117 8.51 0.39 17.25; H118 8.84 -1.04 19.25; H119 10.41 -0.32 21.02; H120 11.63 1.82 20.82; H121 11.29 3.25 18.82", "the surface after the step": "Si72 8.63 5.49 14.63; O106 9.27 3.88 14.76; O108 10.44 2.16 15.75; C109 9.86 3.37 15.89; O110 9.86 3.95 16.94"}, "notes_on_the_results": {"doubts": ["Its top is no saddle, but a structure on the way that stands in for one, so it's rough."]}}, {"sort": "leaving with a proton of the face's", "equation": "C₇H₅O₂* + H* → PhCOOH", "reacting_bonds": {"where_the_path's_search_began": "with the proton of an OH bonded to one Si, for the first molecule that was tried", "bonds_to_form": ["H107–O108", "O106–Si71"], "bonds_to_break": ["O106–H107", "O108–Si71"]}, "outcome": "One saddle was found on the path. After that the atoms had to be dragged into the product's bonding, and fell out of it when they were let go, so the path's end is no minimum. The path's end lies 2.66 eV above the saddle.", "doubts": ["Some of these results are doubtful; see the notes after them."], "notes": ["Where two minima follow each other on the path, the saddle between them wasn't located. They can differ in conformation or in bonding."], "notes_on_the_results": {"doubts": ["The surface after the step isn't the equation's product, since O106–Si71 parted again as it relaxed."]}}], "rates": {"about": "Rates are by transition-state theory, from each named method's energies on r²SCAN+rVV10's structures, with a value for each temperature. The spread is the range of the methods' logarithms. rev-vdW-DF2 and optB88-vdW are close kin, so their agreement shows little. Gases are ideal, with their translation, rigid rotation, symmetry number and spin. Estimated vibrations come from a rule of ours, which turns a gas's rigid motions into soft vibrations and is fitted to calculated ones, so their prefactors are only typical ones. On 919 calculated states, most of them outside that fit, it misses the free energy's thermal part by 12% on average (about 13-fold in a rate at 280 °C), and by far more with bulky ligands, so it's shifted to match a like calculated state where there is one. Every site is taken to cover 0.2 nm², to match the calculated one, to ignore its neighbours and to trap each molecule that strikes it while it's empty. Desorption follows from that by detailed balance. “At once” marks a constant over kT/h, about 10¹³ s⁻¹, where this theory fails and no spread is given. A reaction's rate is how fast an unreacted site is converted for good, if that were its only reaction. A layer's group that leaves as a molecule counts as lost only once it's in the gas. Tunnelling, other conformers and a weakly bound molecule's free gliding are left out, so the spread isn't the whole error. These are single steps on an ideal face, and not rates of growth.", "celsius": [150, 250, 350, 450], "reactions": [{"equation": "C₇H₅O₂* + H* → C₆H₆ + CO₂*", "note": "A constrained structure stands in for its transition state, so its rate is rough.", "vibrations": "estimated", "over_its_transition_state": {"log10_prefactor_per_second_at_250_C": 13.5, "arrhenius_activation_energy_eV_at_250_C": {"r²SCAN+rVV10": 3.35, "rev-vdW-DF2": 3.05, "optB88-vdW": 3.05, "HSE06-D3(BJ)": 3.5, "ωB97M-V": 3.38}, "log10_rate_constant_per_second": {"r²SCAN+rVV10": [-26.4, -18.8, -13.6, -9.8], "rev-vdW-DF2": [-22.8, -15.9, -11.2, -7.7], "optB88-vdW": [-22.8, -15.9, -11.2, -7.7], "HSE06-D3(BJ)": [-28.2, -20.3, -14.8, -10.9], "ωB97M-V": [-26.8, -19.1, -13.9, -10.1], "spread": [5.4, 4.4, 3.6, 3.2]}}, "log10_rate_per_site_per_second_if_it_were_the_only_reaction": {"r²SCAN+rVV10": [-26.4, -18.8, -13.6, -9.8], "rev-vdW-DF2": [-22.8, -15.9, -11.2, -7.7], "optB88-vdW": [-22.8, -15.9, -11.2, -7.7], "HSE06-D3(BJ)": [-28.2, -20.3, -14.8, -10.9], "ωB97M-V": [-26.8, -19.1, -13.9, -10.1], "spread": [5.4, 4.4, 3.6, 3.2]}}, {"equation": "C₇H₅O₂* + H* → PhCOOH", "note": "No path was found, so it has no rate."}]}, "run_times": ["r²SCAN+rVV10 relaxation, with the learned potential PET-MAD choosing the steps, 3 runs (106 to 121 atoms): 93 to 144 s each on 16 vCPUs (Intel Xeon).", "r²SCAN+rVV10 single point, with a search for lower electronic states, 9 runs (106 to 121 atoms): 75 to 513 s each on 16 vCPUs (AMD EPYC, Intel Xeon).", "search for the step's paths with the learned potential PET-MAD and D3(BJ), 2 runs (121 atoms): 4,973 to 6,175 s each on 32 vCPUs (AMD EPYC).", "r²SCAN+rVV10 search for saddles and their ends in the DFT code, with the learned potential PET-MAD choosing the steps, 2 runs (121 atoms): 3,839 to 12,047 s each on 16 vCPUs (Intel Xeon).", "search for the lowest product with the learned potential PET-MAD and D3(BJ), 2 runs (121 atoms): 234 to 367 s each on 32 vCPUs (Intel Xeon).", "r²SCAN+rVV10 relaxation of a molecule in the DFT code, with the learned potential PET-MAD choosing the steps, 2 runs (12 to 15 atoms): 32 to 59 s each on 8 vCPUs (AMD EPYC, Intel Xeon).", "r²SCAN+rVV10 single point of a molecule in the DFT code, with a search for lower electronic states, 2 runs (12 to 15 atoms): 70 to 137 s each on 8 vCPUs (AMD EPYC, Intel Xeon).", "r²SCAN+rVV10 search near a path's top in the DFT code, with the learned potential PET-MAD choosing the steps (121 atoms): 152 s on 16 vCPUs (AMD EPYC).", "rev-vdW-DF2 single point, with a search for lower electronic states, 3 runs (109 to 121 atoms): 35 to 115 s each on 16 vCPUs (AMD EPYC, Intel Xeon).", "optB88-vdW single point, with a search for lower electronic states, 3 runs (109 to 121 atoms): 51 to 105 s each on 16 vCPUs (AMD EPYC, Intel Xeon).", "HSE06-D3(BJ) single point, with a search for lower electronic states, 3 runs (109 to 121 atoms): 474 to 692 s each on 16 vCPUs (Intel Xeon).", "ωB97M-V single point, with a search for lower electronic states, 3 runs (109 to 121 atoms): 481 to 1,622 s each on 16 vCPUs (AMD EPYC, Intel Xeon).", "rev-vdW-DF2 single point of a molecule in the DFT code, with a search for lower electronic states, 2 runs (12 to 15 atoms): 51 to 70 s each on 8 vCPUs (Intel Xeon).", "optB88-vdW single point of a molecule in the DFT code, with a search for lower electronic states, 2 runs (12 to 15 atoms): 57 to 73 s each on 8 vCPUs (Intel Xeon).", "HSE06-D3(BJ) single point of a molecule in the DFT code, with a search for lower electronic states (12 atoms): 87 s on 8 vCPUs (Intel Xeon).", "ωB97M-V single point of a molecule in the DFT code, with a search for lower electronic states (12 atoms): 213 s on 8 vCPUs (Intel Xeon).", "HSE06-D3(BJ) single point of a molecule in the DFT code, with a search for lower electronic states (15 atoms): 88 s on 16 vCPUs (Intel Xeon).", "ωB97M-V single point of a molecule in the DFT code, with a search for lower electronic states (15 atoms): 140 s on 16 vCPUs (AMD EPYC).", "rev-vdW-DF2 single points on 2 structures in the DFT code, with a search for lower electronic states (121 atoms): 199 s on 16 vCPUs (Intel Xeon).", "optB88-vdW single points on 2 structures in the DFT code, with a search for lower electronic states (121 atoms): 105 s on 16 vCPUs (AMD EPYC).", "HSE06-D3(BJ) single points on 2 structures in the DFT code, with a search for lower electronic states (121 atoms): 1,190 s on 16 vCPUs (Intel Xeon).", "ωB97M-V single points on 2 structures in the DFT code, with a search for lower electronic states (121 atoms): 1,567 s on 16 vCPUs (AMD EPYC).", "r²SCAN+rVV10 force constants by finite differences in the DFT code, 4 runs (121 atoms): 594 to 2,153 s each on 16 vCPUs (AMD EPYC, Intel Xeon)."]}